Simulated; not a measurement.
{"formula": "BaAl4Se7", "space_group": "Pc", "property": "relaxed structure and ground state", "method": {"name": "PBE", "program": "dft", "in_general": "The crystal is relaxed with density functional theory in a plane-wave PAW code, using PBE, a GGA functional, with spin. DFT starts from a learned potential's guess (PET-MAD or PET-OMat) where that lies near the starting structure, and from the starting structure too where the guess goes far. A few collinear magnetic orders are tried wherever a moment survives, and the relaxation keeps the starting symmetry unless such an order lowers it. All this is at 0 K, for perfectly ordered crystals, without zero-point energy, spin–orbit coupling, a Hubbard U or long-range dispersion forces."}, "structure": {"cell": {"a": 7.739, "b": 6.632, "c": 15.001, "beta": 120.91}, "sites": [["Ba", "2a", 0, 0.1334, 0], ["Al", "2a", 0.0751, 0.3621, 0.3208], ["Al", "2a", 0.3332, 0.1189, 0.8264], ["Al", "2a", 0.5536, 0.3537, 0.3028], ["Al", "2a", 0.5657, 0.47, 0.042], ["Se", "2a", 0.0096, 0.0134, 0.2795], ["Se", "2a", 0.2377, 0.4238, 0.5018], ["Se", "2a", 0.2397, 0.459, 0.7417], ["Se", "2a", 0.4591, 0.0289, 0.225], ["Se", "2a", 0.5724, 0.1196, 0.0082], ["Se", "2a", 0.7428, 0.4705, 0.7345], ["Se", "2a", 0.7748, 0.369, 0.4864]], "relaxed_in": "PBE", "starting_structure": "a measured one from the Crystallography Open Database", "before_relaxation": {"space_group": "Pc", "cell": {"a": 7.556, "b": 6.452, "c": 14.574, "beta": 121.23}, "sites": [["Ba", "2a", 0, 0.1407, 0], ["Al", "2a", 0.0733, 0.3463, 0.3164], ["Al", "2a", 0.3305, 0.1349, 0.8208], ["Al", "2a", 0.5577, 0.3379, 0.304], ["Al", "2a", 0.5623, 0.4901, 0.0431], ["Se", "2a", 0.0007, 0.0005, 0.2641], ["Se", "2a", 0.236, 0.3924, 0.5004], ["Se", "2a", 0.2373, 0.4784, 0.7371], ["Se", "2a", 0.472, 0.0114, 0.2268], ["Se", "2a", 0.5533, 0.1367, 0.0043], ["Se", "2a", 0.7458, 0.474, 0.7389], ["Se", "2a", 0.775, 0.353, 0.4914]]}}, "values": {"volume_Å3_per_atom": 27.52, "density_g_per_cm3": 4.01, "formation_energy_eV_per_atom": -1.105, "band_gap_eV": 2.47, "least_direct_gap_eV": 2.47, "magnetic_order": "none"}, "measured": ["Measured at 93 K: a = 7.556 Å, b = 6.452 Å, c = 14.574 Å and β = 121.23° (Mei et al., Dalton Transactions, 2011; COD 7015593). The relaxed volume is 8.7% larger. In the measured cell, the relaxed fractional coordinates put every atom within 0.21 Å of its measured place."], "notes_on_the_results": {"notes": ["Relaxed BaAl₄Se₇: space group Pc, 24 atoms in the primitive cell, 27.52 Å³ per atom, 4.01 g/cm³", "Neighbours: Ba has 11 Se at 3.38 to 4.24 Å [1 more Se at 4.37 Å]. Al1, Al2, Al3 and Al4 have 4 Se at 2.37 to 2.51 Å [AlSe₄ tetrahedron, angles 97 to 126°]. Se1, Se2 and Se4 have 2 Al at 2.37 to 2.40 Å (100 to 103° apart) and 2 Ba (1 at 3.46 to 3.49 and 1 at 4.12 to 4.24 Å). Se3 and Se6 have 3 Al at 2.45 to 2.51 Å and 1 Ba at 4.08 to 4.12 Å. Se5 has 2 Al at 2.38 Å (99° apart) and 1 Ba at 3.38 Å. Se7 has 2 Al at 2.38 and 2.42 Å (102° apart) and 2 Ba at 3.69 and 3.72 Å. The shortest Al–Al distance is 3.63 Å.", "Formation energy: −1.105 eV per atom, from bcc Ba (space group Im-3m), fcc Al (space group Fm-3m) and trigonal Se (space group P3_121).", "Magnetism: no moments survive from a start with parallel spins.", "Band gap (PBE): 2.47 eV, direct, at Γ."]}, "run_times": {"this_calculation": ["The learned potential PET-MAD, first guess at the structure, which DFT may not use (24 atoms): 9 s on 4 vCPUs (AMD EPYC).", "PBE single point (24 atoms, 18 k-points, spin-polarised): 27 s on 4 vCPUs (AMD EPYC).", "PBE single point (24 atoms, 60 k-points): 17 s on 16 vCPUs (AMD EPYC).", "PBE relaxation (24 atoms, 18 k-points, 7 steps): 19 s on 16 vCPUs (AMD EPYC).", "PBE single point with band energies (24 atoms, 18 k-points, bands at 44 k-points): 28 s on 16 vCPUs (AMD EPYC).", "PBE single point with band energies (24 atoms, 18 k-points, bands at 14 k-points): 32 s on 4 vCPUs (AMD EPYC).", "Together these used 22 vCPU-minutes."]}}